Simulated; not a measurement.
{"formula": "Cu3POSe3", "space_group": "Cm", "property": "point defect", "of": {"defect": "Se vacancy", "site": ["Se", "2a", 0.9981, 0, 0.364]}, "method": {"name": "HSE06 supercell at one k-point, with the atoms held where r²SCAN left them after a search in PBEsol, and corrected for its size", "program": "VASP 6.6.1, with our DFT code for the band gap and the permittivities, and pydefect 0.10.1 for the correction", "known_error": "Seven anion vacancies' levels were 0.5 eV from measured ones on average."}, "notes": ["VASP then ran HSE06 on one of the defect's structures and on the perfect cell, with the atoms held. Those are the states that were stable in r²SCAN or might become so, and the hybrid hasn't tested any other charge. The valence-band top is the perfect cell's highest level, moved by r²SCAN's step from its k-point to the true top, and the gap of 1.3 eV is HSE06's by our DFT code.", "Only the nearest neighbours are listed, so longer bonds may be left out.", "The remaining notes are on the crystal's structure and ground state.", "r²SCAN binds monovalent Cu in oxides too weakly against divalent Cu and the metal, by about 0.1 eV for each Cu atom in our test against measurement. So it makes Cu₂O unstable against CuO and Cu, though the real one is stable.", "r²SCAN puts Cu's and Ag's filled d levels too high, so such a compound's gap is typically 0.6 to 1.1 eV too narrow, and can close."], "caution": "Some of these results are doubtful; see the notes after them.", "values": {"host_band_gap_eV": 1.27, "stable_charges": [0], "further_charges_may_be_stable": true, "transition_levels": []}, "structure": {"cell": {"a": 8.215, "b": 7.454, "c": 6.353, "beta": 129.07}, "sites": [["Cu", "2a", 0, 0, 0], ["Cu", "4b", 0.1694, 0.282, 0.5932], ["P", "2a", 0.6441, 0, 0.1264], ["O", "2a", 0.5835, 0, 0.31], ["Se", "2a", 0.9981, 0, 0.364], ["Se", "4b", 0.0346, 0.264, 0.8372]], "relaxed_in": "r²SCAN", "starting_structure": "a calculated one from the Open Quantum Materials Database"}, "ground_state": {"method": "r²SCAN", "program": "our DFT code", "energy_above_hull_meV_per_atom": 122, "magnetic_order": "none"}, "notes_on_the_results": {"notes": ["Charges from +2 to 0 were calculated, in a supercell of 48 atoms whose images lie 9.9 Å apart. There, at one mean-value k-point, away from Γ, VASP relaxed seven defect structures with PBEsol, and then, with r²SCAN, the best at each charge that the defect held. A relaxation stops, often at its first step in the second functional, once it is predicted to gain under 4 meV more in the first or 8 meV in the second, and that gain is counted. One that runs out of steps may have up to 50 meV left. The size correction (after Kumagai and Oba) uses a static permittivity of 9.6 to 15.2 by axis. Of two sites it is on the one that is lowest at a charge of +2, by 0.00 eV in PBEsol. Its other charges were started only there, and on another site its levels may differ.", "The defect seems to be neutral at every Fermi level, with no level found in the gap. No positive state was found to be stable in the gap. No negative state was found to be stable in the gap.", "Counting from the valence-band top, the study from r²SCAN's energies, in the same gap, has no level in the gap.", "At a charge of 0, one Cu atom nearby moves 1.0 Å towards the site, and then has 1 P at 2.21 Å, 2 Se at 2.46 to 2.52 Å and 2 Cu at 2.76 to 2.90 Å, while 4 other Cu atoms move 0.5 to 0.7 Å.", "At a charge of 0, HSE06 leaves a force of 0.7 eV/Å, net of any in the perfect cell, on an atom, so that state might gain up to some tenths of an eV by relaxing.", "At a charge of 0 at least one starting structure didn't settle, or rearranged the whole cell, and is left out. No run was made at a negative charge, since the search stops where PBEsol shows no level of the defect's own for more electrons, so such a state isn't ruled out.", "The study in r²SCAN has these doubts, which the hybrid hasn't tested. A separate search, for the crystal's doping limits, found this defect lower, with a formation energy at the valence-band top of 2.86 eV at a charge of −2, though perhaps on another site. So a stable charge or a level may be missing or wrong here."]}, "run_times": {"this_property": ["Our DFT code, r²SCAN single point (8 atoms, 60 k-points): 7 s on 4 vCPUs (Intel Xeon 6975P-C).", "Our DFT code, HSE06 single point with band energies (8 atoms, 5×5×5 k-mesh, bands at 2 k-points): 2.2 min on 16 vCPUs (AMD EPYC).", "Our DFT code, r²SCAN single point with band energies (8 atoms, 128 k-points, bands at 4 k-points): 18 s on 4 vCPUs (Intel Xeon 6975P-C).", "Our DFT code, r²SCAN DFPT Γ-point phonons, permittivity and Born charges with their ground state (8 atoms, 252 k-points, further k-points of its own for the field's response): 2.5 min on 16 vCPUs (AMD EPYC).", "pydefect, finite-size charge corrections, 4 runs: 2 to 3 s each on 4 vCPUs, summing to 10 s.", "Its runs, timed or not, include those on the perfect crystal, and the semilocal search for the defect's structures."]}}